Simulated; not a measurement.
{"formula": "LuAgPb", "space_group": "P-62m", "property": "electron–phonon coupling and superconductivity", "method": {"name": "An attempt at harmonic phonons and their coupling to the electrons by linear response in PBEsol, with spin–orbit coupling", "program": "dft", "known_error": "In our tests on 11 heavy superconductors it gave 0.4 to 3.4 times the measured transition temperatures, and typically 0.8 times."}, "notes": ["The second relaxation has no spin–orbit coupling.", "It's in PBEsol since we don't run r²SCAN's linear response with spin–orbit coupling.", "The remaining notes are on the crystal's structure and ground state.", "A real form can lie above another if it is made at high pressure or temperature. DFT can also misrank two forms, as r²SCAN puts rutile above anatase, and hcp Co above bcc."], "caution": "The crystal's structure or ground state is in some doubt; see the notes after the results.", "values": {"electron_phonon_coupling_lambda": null, "superconducting_temperature_K": null}, "structure": {"cell": {"a": 7.399, "c": 4.48}, "sites": [["Lu", "3f", 0.43, 0, 0], ["Ag", "3g", 0.7536, 0, 0.5], ["Pb", "1a", 0, 0, 0], ["Pb", "2d", "1/3", "2/3", 0.5]], "relaxed_in": "r²SCAN", "starting_structure": "a calculated one from the Materials Project"}, "ground_state": {"method": "r²SCAN", "program": "dft", "energy_above_hull_meV_per_atom": 20, "magnetic_order": "none"}, "notes_on_the_results": {"notes": ["No value is given. In PBEsol it has an imaginary harmonic phonon, of 0.6i meV at q = (0.33, 0, 0.5) in the reciprocal axes of the cell that is given, which is small enough to be an error of the meshes or the functional. In that phonon, Ag has 44% of the atoms' mean square displacement, Pb 35% and Lu 21%. That displacement is 56% in the plane of a and b and 44% along c. Of the mean square motion between Ag and its nearest neighbours (Pb and Ag), nearly all is across the bonds. The interpolated phonons have a larger imaginary one, of 2.1i meV, which may be a real instability or the interpolation's fault. There were 2 runs, in which the phonons' mesh, the k-points and the Fermi surface's mesh stood for supercells of the following widths. At 13, 27 and 80 Å, some phonons came out imaginary between the calculated wavevectors. At 18, 36 and 107 Å, a calculated phonon was imaginary, at 0.6i meV. No larger mesh was tried, by our limits on a calculation's memory and time. For the linear response, the crystal was first relaxed again in PBEsol, where its volume is 2.9% smaller.", "The remaining notes are on the crystal's structure and ground state.", "The crystal lies 20 meV per atom above another structure of this formula, one built by analogy with a form of HoAgPb, in space group P6_3mc."]}, "run_times": {"this_property": ["PBEsol single point, 2 runs (9 atoms): 7 s (45 k-points) and 24 s (539 k-points) on 4 vCPUs (Intel Xeon).", "PBEsol relaxation (9 atoms, 225 k-points, 5 steps): 23 s on 4 vCPUs (Intel Xeon).", "PBEsol+SOC DFPT electron–phonon coupling with its ground state, Boltzmann resistivity and Eliashberg equations, completed despite an imaginary phonon, 2 runs (9 atoms): 51 min (96 k-points, 12-point q-mesh, 2,592-point fine k- and q-mesh) and 2.0 h (288 k-points, 36-point q-mesh, 7,776-point fine k- and q-mesh) on 60 vCPUs (Intel Xeon).", "Together these used 173 vCPU-hours."]}}